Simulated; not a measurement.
{"formula": "LiCa2AcSe4", "space_group": "P2/m", "property": "effective masses", "method": {"name": "r²SCAN+rVV10 without spin–orbit coupling or phonons, as the bare bands' conductivity masses, averaged over each edge's carriers at 300 K", "program": "The DFT code and BoltzTraP2 26.3.1", "known_error": "In our tests against HSE06 with spin–orbit coupling, r²SCAN's mean masses were 8% off for the electrons of 12 semiconductors and 13% off for the holes of nine, which were mostly too light."}, "notes": ["A carrier's mass is the harmonic mean over directions.", "The distance to the next band is the least at one k-point, among the states within 0.1 eV of the edge.", "Spin–orbit coupling on its heavy atoms can change the masses markedly.", "The remaining notes are on the crystal's structure and ground state.", "The gap in r²SCAN+rVV10 is typically 20 to 30% too narrow, by our tests."], "values": {"electron_mass_mₑ": 0.45, "electron_masses_by_direction_mₑ": {"along [101]": 0.31, "along b": 0.32, "along [10−1]": 3.2}, "electron_density_of_states_mass_mₑ": 0.66, "effective_density_of_conduction_states_at_300_K_per_cm3": 1.4e+19, "conduction_bottom_at": "Γ", "distance_to_the_next_conduction_band_eV": 1.82, "hole_mass_mₑ": 1.1, "hole_masses_by_direction_mₑ": {"at 4° from the normal to the bc plane": 0.57, "at 4° from c": 1.4, "along b": 2.5}, "hole_density_of_states_mass_mₑ": 1.3, "effective_density_of_valence_states_at_300_K_per_cm3": 3.9e+19, "valence_top_at": "Γ", "distance_to_the_next_valence_band_eV": 0.03}, "structure": {"cell": {"a": 7.22, "b": 4.297, "c": 7.389, "beta": 108.92}, "sites": [["Li", "1a", 0, 0, 0], ["Ca", "1f", 0, 0.5, 0.5], ["Ca", "1g", 0.5, 0, 0.5], ["Ac", "1e", 0.5, 0.5, 0], ["Se", "2m", 0.2379, 0, 0.7423], ["Se", "2n", 0.2479, 0.5, 0.258]], "relaxed_in": "r²SCAN+rVV10", "starting_structure": "a calculated one from the Alexandria database"}, "ground_state": {"method": "r²SCAN+rVV10", "program": "dft", "energy_above_hull_meV_per_atom": 66, "magnetic_order": "none"}, "run_times": {"this_property": ["r²SCAN+rVV10 single point with band energies, 5 runs (8 atoms, 48 k-points): from 13 s (bands at 75 k-points) to 41 s (bands at 255 k-points) on 16 vCPUs (Intel Xeon), summing to 2.3 min.", "BoltzTraP2, band interpolation and Boltzmann transport (8 atoms, 4 bands, 591 irreducible k-points): 8 s on 4 vCPUs (AMD EPYC).", "Together these used 37 vCPU-minutes."]}}